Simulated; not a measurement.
{"formula": "Ta2Pd3Se8", "space_group": "Pbam", "property": "orbital make-up of the electronic states", "method": {"name": "r²SCAN, with Löwdin's projections of the states", "program": "our DFT code", "known_error": "In our tests on 61 crystals, our DFT code and VASP agreed within 0.05 eV on a centre and 1 point on a share nine times in ten, but another choice of orbitals often changes a share by 10 to 60% of itself, and typically moves a centre by 0.1 eV, or by 0.3 for an early metal's d and 0.7 for a metal's p."}, "notes": ["Our DFT code projects the states on free atoms' orbitals, made orthogonal by Löwdin's method, and our own script averages over energy, so counts and shares are approximate.", "A shell's centre is the mean energy of the middle 80% of its filled states, over all its element's atoms, and its marks are the means around their 10% and 90% points. Its count includes its share of the bonds, so a formally empty shell has one too.", "Energies are from the valence-band top, and states are counted down to −12 eV, or −17 for Ta 5d and Se 4p. A shell may have gaps between its marks, so its centre is a mean and needn't be a level. Weight in a distant band can pull a mark far out, and the centre too.", "The shares of the highest filled and the lowest empty state are means over any states that are degenerate with them. Those within 0.3 eV can differ, since a flatter band nearby can outweigh that state.", "The rest of the states lies in shells that aren't named, such as most elements' outer s, or in no orbital, as between the atoms. Most metals' empty p shells aren't projected on, so their neighbours' counts and shares take in part of that weight.", "These states are calculated without spin–orbit coupling, which would split Se 4p and Ta 5d."], "values": {"filled_shells": {"Pd 4d": {"electrons_per_atom": 8.9, "centre_eV": -2.95, "lower_mark_eV": -4.9, "upper_mark_eV": -1.1}, "Ta 5d": {"electrons_per_atom": 3.7, "centre_eV": null, "lower_mark_eV": null, "upper_mark_eV": -0.8}, "Se 4p": {"electrons_per_atom": 4.3, "centre_eV": -2.77, "lower_mark_eV": -5.1, "upper_mark_eV": -0.6}}, "shares_within_0.3_eV_of_the_valence_band_top_percent": {"Se 4p": 63, "Pd 4d": 19, "Ta 5d": 14, "the rest": 3}, "shares_within_0.3_eV_of_the_conduction_band_bottom_percent": {"Se 4p": 47, "Pd 4d": 26, "Ta 5d": 20, "the rest": 8}, "shares_of_the_highest_filled_state_percent": {"Se 4p": 60, "Ta 5d": 18, "Pd 4d": 16, "the rest": 6}, "shares_of_the_lowest_empty_state_percent": {"Se 4p": 47, "Pd 4d": 33, "Ta 5d": 10, "the rest": 9}}, "structure": {"cell": {"a": 11.053, "b": 15.456, "c": 3.583}, "sites": [["Pd", "2a", 0, 0, 0], ["Pd", "4g", 0.1406, 0.2782, 0], ["Ta", "4h", 0.2007, 0.8769, 0.5], ["Se", "4g", 0.0322, 0.8434, 0], ["Se", "4g", 0.2223, 0.9996, 0], ["Se", "4h", 0.0679, 0.3759, 0.5], ["Se", "4h", 0.2334, 0.7134, 0.5]], "relaxed_in": "r²SCAN", "starting_structure": "a calculated one from the Materials Project"}, "ground_state": {"method": "r²SCAN", "program": "our DFT code", "energy_above_hull_meV_per_atom": 0, "magnetic_order": "none"}, "notes_on_the_results": {"notes": ["Part of Ta 5d lies far down, among the s bands, which pull its lower mark down to −8.7 eV, and can pull its centre too, which comes out at −2.94 eV, so neither is given as a value.", "The remaining notes are on the crystal's structure and ground state.", "At its size, the gap in r²SCAN is typically 20 to 40% too narrow, by our tests, and can be under half the real one."]}, "run_times": {"this_property": ["Our DFT code, r²SCAN single point with density of states (26 atoms, 72 k-points, 320-point k-mesh for the density of states): 93 s on 16 vCPUs (AMD EPYC)."]}}